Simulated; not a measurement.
{"formula": "C12H13BrO2", "space_group": "C2", "property": "electric field gradients and quadrupole couplings", "method": {"name": "r²SCAN+rVV10", "program": "dft", "known_error": "In our tests on 74 crystals, 83 quadrupole couplings of various elements lay typically 10% from the measured ones, and within 25% four times in five, though small ones can be far off."}, "notes": ["The gradients are for atoms at rest. Vzz is the tensor's principal value of largest size. A coupling is the size of eQVzz/h, for the isotope's tabulated quadrupole moment Q (Stone, IAEA, INDC(NDS)-0833, 2021). A site's number counts its element's sites in the structure's order.", "Our tests had no ²H. Where water or a CH₃, NH₃ or NH₄ group turns, a measured coupling is an average, and can be far smaller.", "The remaining notes are on the crystal's structure and ground state.", "In a crystal of molecules, the gap in r²SCAN+rVV10 was typically 35 to 45% narrower than by G₀W₀ in our tests."], "caution": "Some of these results are doubtful; see the notes after them.", "structure": {"cell": {"a": 18.043, "b": 5.302, "c": 11.349, "beta": 102.22}, "sites": [["C", "4c", 0.0342, 0, 0.31], ["C", "4c", 0.0456, 0.8088, 0.2153], ["C", "4c", 0.0772, 0.94, 0.4374], ["C", "4c", 0.0999, 0.476, 0.0272], ["C", "4c", 0.1039, 0.4017, 0.9115], ["C", "4c", 0.1291, 0.7838, 0.2015], ["C", "4c", 0.134, 0.6992, 0.0767], ["C", "4c", 0.1427, 0.553, 0.845], ["C", "4c", 0.162, 0.9124, 0.4515], ["C", "4c", 0.1712, 0.6016, 0.2958], ["C", "4c", 0.1721, 0.8468, 0.0073], ["C", "4c", 0.1767, 0.7767, 0.8907], ["H", "4c", 0.0264, 0.0135, 0.6908], ["H", "4c", 0.0114, 0.8636, 0.1274], ["H", "4c", 0.024, 0.6241, 0.2352], ["H", "4c", 0.0521, 0.1862, 0.2844], ["H", "4c", 0.0555, 0.7667, 0.4703], ["H", "4c", 0.0675, 0.091, 0.4981], ["H", "4c", 0.0702, 0.3566, 0.0797], ["H", "4c", 0.0782, 0.2271, 0.8741], ["H", "4c", 0.156, 0.9695, 0.2178], ["H", "4c", 0.1868, 0.0596, 0.4047], ["H", "4c", 0.1904, 0.9145, 0.5461], ["H", "4c", 0.1989, 1.0207, 0.0443], ["H", "4c", 0.2077, 0.8909, 0.8382], ["O", "4c", 0.1825, 0.6657, 0.4119], ["O", "4c", 0.193, 0.3951, 0.2714], ["Br", "4c", 0.1507, 0.4467, 0.6877]], "relaxed_in": "r²SCAN+rVV10", "starting_structure": "a measured one from the Crystallography Open Database"}, "values": {"sites": {"C1": {"Vzz_1e21_V_per_m2": -0.51, "asymmetry": 0.61}, "C2": {"Vzz_1e21_V_per_m2": 1.13, "asymmetry": 0.27}, "C3": {"Vzz_1e21_V_per_m2": -0.4, "asymmetry": 0.71}, "C4": {"Vzz_1e21_V_per_m2": 2.72, "asymmetry": 0.15}, "C5": {"Vzz_1e21_V_per_m2": 2.43, "asymmetry": 0.22}, "C6": {"Vzz_1e21_V_per_m2": -0.93, "asymmetry": 0.75}, "C7": {"Vzz_1e21_V_per_m2": 2.59, "asymmetry": 0.44}, "C8": {"Vzz_1e21_V_per_m2": -3.52, "asymmetry": 0.75}, "C9": {"Vzz_1e21_V_per_m2": 5.3, "asymmetry": 0.19}, "C10": {"Vzz_1e21_V_per_m2": 3.63, "asymmetry": 0.99}, "C11": {"Vzz_1e21_V_per_m2": 2.96, "asymmetry": 0.03}, "C12": {"Vzz_1e21_V_per_m2": 2.7, "asymmetry": 0.27}, "H1": {"Vzz_1e21_V_per_m2": 2.71, "asymmetry": 0.03, "isotope": "2H", "quadrupole_coupling_size_MHz": 0.187, "highest_NQR_line_MHz": 0.142}, "H2": {"Vzz_1e21_V_per_m2": 2.72, "asymmetry": 0.04, "isotope": "2H", "quadrupole_coupling_size_MHz": 0.188, "highest_NQR_line_MHz": 0.143}, "H3": {"Vzz_1e21_V_per_m2": 2.71, "asymmetry": 0.03, "isotope": "2H", "quadrupole_coupling_size_MHz": 0.188, "highest_NQR_line_MHz": 0.142}, "H4": {"Vzz_1e21_V_per_m2": 2.72, "asymmetry": 0.03, "isotope": "2H", "quadrupole_coupling_size_MHz": 0.188, "highest_NQR_line_MHz": 0.142}, "H5": {"Vzz_1e21_V_per_m2": 2.72, "asymmetry": 0.02, "isotope": "2H", "quadrupole_coupling_size_MHz": 0.188, "highest_NQR_line_MHz": 0.142}, "H6": {"Vzz_1e21_V_per_m2": 2.73, "asymmetry": 0.03, "isotope": "2H", "quadrupole_coupling_size_MHz": 0.189, "highest_NQR_line_MHz": 0.143}, "H7": {"Vzz_1e21_V_per_m2": 2.9, "asymmetry": 0.07, "isotope": "2H", "quadrupole_coupling_size_MHz": 0.2, "highest_NQR_line_MHz": 0.154}, "H8": {"Vzz_1e21_V_per_m2": 2.9, "asymmetry": 0.07, "isotope": "2H", "quadrupole_coupling_size_MHz": 0.201, "highest_NQR_line_MHz": 0.154}, "H9": {"Vzz_1e21_V_per_m2": 2.55, "asymmetry": 0.04, "isotope": "2H", "quadrupole_coupling_size_MHz": 0.176, "highest_NQR_line_MHz": 0.134}, "H10": {"Vzz_1e21_V_per_m2": 2.56, "asymmetry": 0.09, "isotope": "2H", "quadrupole_coupling_size_MHz": 0.177, "highest_NQR_line_MHz": 0.137}, "H11": {"Vzz_1e21_V_per_m2": 2.68, "asymmetry": 0.1, "isotope": "2H", "quadrupole_coupling_size_MHz": 0.185, "highest_NQR_line_MHz": 0.144}, "H12": {"Vzz_1e21_V_per_m2": 2.83, "asymmetry": 0.07, "isotope": "2H", "quadrupole_coupling_size_MHz": 0.196, "highest_NQR_line_MHz": 0.15}, "H13": {"Vzz_1e21_V_per_m2": 2.8, "asymmetry": 0.07, "isotope": "2H", "quadrupole_coupling_size_MHz": 0.193, "highest_NQR_line_MHz": 0.148}, "O1": {"Vzz_1e21_V_per_m2": 15.7, "asymmetry": 0.31, "isotope": "17O", "quadrupole_coupling_size_MHz": 9.72, "highest_NQR_line_MHz": 2.86}, "O2": {"Vzz_1e21_V_per_m2": -15.1, "asymmetry": 0.01, "isotope": "17O", "quadrupole_coupling_size_MHz": 9.37, "highest_NQR_line_MHz": 2.81}, "Br": {"Vzz_1e21_V_per_m2": 72.8, "asymmetry": 0.13, "Vzz_axis": "towards a neighbouring C", "isotope": "79Br", "quadrupole_coupling_size_MHz": 543, "highest_NQR_line_MHz": 272}}}, "ground_state": {"method": "r²SCAN+rVV10", "program": "dft", "energy_above_hull_meV_per_atom": 172, "magnetic_order": "none"}, "notes_on_the_results": {"notes": ["Among the atoms of Br, Vzz lies along 2 different directions.", "By Löwdin's projections, Br's p orbital along the axis of Vzz holds 1.21 electrons, and the two across it 1.94 each on average. These counts move charge from anions to cations, so they compare only between sites with like neighbours, and to about 0.03 electron. In our tests such counts followed large changes of a gradient, but not always those of about 10%.", "Where the asymmetry is near 1, Vzz's sign and axis say little.", "The remaining notes are on the crystal's structure and ground state.", "Its volume ends 7% smaller than in the measured structure from which it began. The calculation leaves out thermal and zero-point expansion."]}, "run_times": {"this_property": ["r²SCAN+rVV10 single point with electric field gradients (56 atoms, 80 k-points): 23 s on 16 vCPUs (AMD EPYC).", "r²SCAN+rVV10 single point (56 atoms, 80 k-points): 59 s on 16 vCPUs (Intel Xeon).", "Together these used 22 vCPU-minutes."]}}